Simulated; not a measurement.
{"formula": "BaGa2Si2O8", "space_group": "C2/c", "property": "point defect", "of": {"defect": "Sn on Ga's site", "site": ["Ga", "8f", 0.0762, 0.1239, 0.534]}, "method": {"name": "r²SCAN supercell at one k-point, searched from several starting structures in PBEsol, relaxed in VASP, given its energies by single points in our DFT code, corrected for its size, and set against HSE06's band edges", "program": "VASP 6.6.1 for the supercells' structures, with our DFT code for their energies, our DFT code for the band edges and the permittivity, and pydefect 0.10.1 for the correction", "known_error": "Twenty donors' levels were 0.15 eV from measured ones on average, but the seven deeper than 0.1 eV were 0.4 off and the worst 1.4; formation energies were 0.5 eV off for Schottky and Frenkel pairs, nearly all in halides, and a like calculation of neutral oxygen vacancies was 0.8 eV off. All those tests but the oxygen vacancies' had VASP's energies for the supercells, and not our DFT code's. The cells weren't relaxed again in our DFT code, which would usually change the energies only slightly. A capture's relaxation and emission peak are more sensitive to that."}, "notes": ["Charges from +1 to −1 were calculated, in a supercell of 104 atoms whose images lie 12.0 Å apart. There, at one mean-value k-point, away from Γ, VASP relaxed twelve defect structures with PBEsol, and then, with r²SCAN, the best at each charge that the defect held. A relaxation stops, often at its first step in the second functional, once it is predicted to gain under 4 meV more in the first or 8 meV in the second, and that gain is counted. One that runs out of steps may have up to 50 meV left. The size correction (after Kumagai and Oba) uses a static permittivity of 6.3 to 9.7 by axis. Of two sites it is on the one that is lowest at a charge of +1, by 0.29 eV in PBEsol. Its other charges were started only there, and on another site its levels may differ.", "The remaining notes are on the crystal's structure and ground state.", "A real form can lie above another if it is made at high pressure or temperature. DFT can also misrank two forms, as r²SCAN puts rutile above anatase, and hcp Co above bcc.", "The gap in r²SCAN is typically 20 to 30% too narrow, by our tests."], "caution": "Some of these results are doubtful; see the notes after them.", "values": {"host_band_gap_eV": 6.0, "stable_charges": [1, 0, -1], "transition_levels": [{"charges": "+1/0", "above_valence_band_eV": 4.2, "below_conduction_band_eV": 1.8}, {"charges": "0/-1", "above_valence_band_eV": 4.21, "below_conduction_band_eV": 1.79}], "formation_energy_with_fermi_level_at_valence_band_top_eV": {"+1": -2.38, "0": 1.82, "-1": 6.03}, "formation_energy_with_fermi_level_in_mid_gap_eV": 0.62, "growth_for_these_energies": {"favours_the_defect": "most", "chemical_potentials_from_elements_at_0_K_eV": {"Sn": 0.0, "Ga": -1.09}, "in_equilibrium_with": ["elemental Sn", "solid SnO₂ from the Materials Project", "solid BaSiO₃ from the Materials Project", "solid BaSnSi₃O₉ from the Materials Project"]}, "unpaired_electrons": {"+1": 0, "0": 1, "-1": 0}, "capture_of_a_carrier": {"charge_before": 0, "captures": "hole", "zero_phonon_line_eV": 4.2, "relaxation_energy_eV": 1.89, "mean_phonon_energy_meV": 57, "huang_rhys_factor": null, "classical_barrier_to_nonradiative_capture_eV": null, "emission_peak_if_radiative_eV": 2.31, "emission_width_at_300_K_eV": 0.86}}, "structure": {"cell": {"a": 13.497, "b": 13.243, "c": 8.75, "beta": 100.86}, "sites": [["Ba", "8f", 0.1861, 0.2499, 0.2157], ["Ga", "8f", 0.0762, 0.1239, 0.534], ["Ga", "8f", 0.1301, 0.434, 0.886], ["Si", "8f", 0.0766, 0.3621, 0.5204], ["Si", "8f", 0.1444, 0.0706, 0.9046], ["O", "8f", 0.0447, 0.3676, 0.9917], ["O", "8f", 0.0604, 0.1172, 0.9967], ["O", "8f", 0.1072, 0.2496, 0.4689], ["O", "8f", 0.1159, 0.4308, 0.3894], ["O", "8f", 0.1353, 0.051, 0.3984], ["O", "8f", 0.1376, 0.3838, 0.6951], ["O", "8f", 0.1425, 0.1187, 0.7341], ["O", "8f", 0.2499, 0.1159, 0.0043]], "relaxed_in": "r²SCAN", "starting_structure": "a measured one from the Crystallography Open Database"}, "ground_state": {"method": "r²SCAN", "program": "our DFT code", "energy_above_hull_meV_per_atom": 10, "magnetic_order": "none"}, "notes_on_the_results": {"notes": ["Aligned by the mean electrostatic potential, HSE06's valence-band top lies 0.84 eV below r²SCAN's, and its conduction-band bottom 0.37 eV above r²SCAN's, whose gap is 4.80 eV with the supercell's settings. Unless it is said below, a deep level stays put while those edges move, so its depth changes by that edge's shift.", "The formation energies and levels are from single points in our DFT code with r²SCAN, at the same k-point, on the structures that VASP relaxed: the perfect cell's and the defect's at charges of +1, 0 and −1. The elements' energies are our DFT code's too, as the chemical potentials are. The structures, the spins, the orbitals that decide which states count and the relaxation that follows a capture are VASP's. So are r²SCAN's own gap and band edges above, and the energy by which the perfect crystal traps a carrier, which therefore compares only roughly with the energies here.", "At a charge of +1, it has 5 O at 1.94 to 2.27 Å, where Ga had 4 O at 1.82 Å. At a charge of 0, with one unpaired electron and 58% of the atoms' spin on one Sn and one O, it has 4 O at 2.02 to 2.09 Å, where Ga had 4 O at 1.82 Å, and lies 0.3 Å off the site. At a charge of −1, it has 4 O at 2.10 to 2.40 Å, where Ga had 4 O at 1.82 Å, and lies 0.6 Å off the site, and one O atom has moved 1.1 Å off its site.", "At a charge of 0 the defect can capture a hole from the valence-band top, which frees 4.20 eV. The atoms then move, and give 1.89 eV to phonons, so the emission peaks at 2.31 eV. Of that relaxation, 0.39 eV is the correction for the cell's size, mostly for the ions' polarisation beyond it. The motion and its forces are only those within the cell. By the forces that set off that motion, the phonons' mean energy is 57 meV. That makes the band 0.77 eV wide at half its height in the cold, and 0.86 eV at 300 K. The classical barrier to capture and the Huang–Rhys factor are too sensitive to the small forces that were left on the initial structure to be given. Any error in HSE06's gap passes into these energies. Stiff modes rule the phonons' mean energy, so a Huang–Rhys factor made from it would be a lower bound. The hole is taken from its band's edge, though by this method it first traps itself in this crystal, by 1.00 eV, which would lower the zero-phonon line by as much. In our tests in GaN, this method's emission peaks were 0.15 to 0.9 eV too low.", "O₂ is taken as no richer than at 1000 K and 1 bar, and all else is at 0 K. With the Fermi level less than 2.38 eV above the valence-band top its energy is below zero, so it would form until it had pushed the Fermi level back.", "The charge 0 is stable by only 0.01 eV, which is within this method's error, so it may not be stable at all. Only the nearest neighbours are listed, so longer bonds may be left out. HSE06 often makes so wide a gap too narrow, by a few tenths of an eV or, in the widest, by over 2 eV, so levels may lie further from one edge or both than is given, and one just inside the true gap may be missed. The edges' error also passes into the formation energies of charged states, and of those with a shallow or localised carrier.", "The remaining notes are on the crystal's structure and ground state.", "The crystal lies 10 meV per atom above another structure of this formula, one built by analogy with a form of BaAl₂Si₂O₈, in space group P2_1/c."]}, "run_times": {"this_property": ["Our DFT code, r²SCAN single point (52 atoms, 18 k-points): 15 s on 16 vCPUs (AMD EPYC).", "Our DFT code, r²SCAN single point, 4 runs (104 atoms, 1 k-point): from 45 s (charged cell) to 2.3 min (spin-polarised) on 4 vCPUs (Intel Xeon), summing to 5.3 min.", "Our DFT code, HSE06 single point (52 atoms, 8 k-points): 4.4 min on 32 vCPUs (AMD EPYC).", "Our DFT code, r²SCAN single point with band energies (52 atoms, 30 k-points, bands at 4 k-points): 23 s on 16 vCPUs (AMD EPYC).", "Our DFT code, r²SCAN DFPT Γ-point phonons, permittivity and Born charges with their ground state (52 atoms, 18 k-points, further k-points of its own for the field's response): 5.2 min on 16 vCPUs (Intel Xeon).", "pydefect, finite-size charge corrections, 14 runs: 2 to 4 s each on 4 vCPUs, summing to 33 s.", "Its runs, timed or not, include those on the perfect crystal, and any on an element, but not those behind its hull of competing phases."]}}